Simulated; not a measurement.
{"material": "an amorphous solid of 63.4% SiO₂, 36.6% SrO by moles", "nominal_atomic_percent": {"O": 62.03, "Si": 24.07, "Sr": 13.9}, "how_its_cells_were_made": "The learned potential PET-MAD-S 1.6 cooled 6 melts of about 100 atoms (starting temperature 3900 to 4300 K) at 87 to 94 K/ps, with its pressure corrected to DFT's, to 45% of their starting temperature, and then to 300 K in a few ps. VASP, in r²SCAN+rVV10 without spin, then relaxed each glass's atoms and volume at 0 K. Springs kept the hot anions from pairing. So fast a quench leaves more disorder than a real glass has, and the composition may really crystallise or unmix.", "cell": "Number 5 of 6. One cell's values scatter about the glass's.", "atoms_in_the_cell": {"O": 62, "Si": 24, "Sr": 14}, "structure": {"method": "A learned potential's quench, last relaxed in r²SCAN+rVV10 by our DFT code.", "cubic_cell_side_angstrom": 11.491, "positions_angstrom": {"O": [[1.68, 7.81, 6.04], [9.58, 1.09, 4.69], [0.62, 3.5, 8.08], [9.75, 3.67, 7.07], [5.71, 9.4, 5.05], [6.06, 6.43, 11.07], [0.0, 1.75, 6.31], [4.25, 1.38, 0.61], [3.65, 8.25, 1.85], [6.74, 11.48, 6.42], [4.56, 7.12, 5.34], [7.7, 9.13, 2.27], [6.85, 7.03, 4.09], [3.15, 3.33, 7.82], [2.54, 9.47, 10.49], [4.63, 10.75, 7.91], [8.22, 9.13, 10.57], [0.87, 11.45, 11.18], [9.62, 7.8, 3.61], [10.78, 5.61, 2.54], [2.49, 9.83, 3.77], [5.92, 1.45, 8.6], [8.32, 6.1, 1.86], [1.45, 7.61, 3.29], [8.56, 3.09, 10.45], [8.19, 9.42, 5.08], [6.74, 7.64, 6.72], [11.08, 2.35, 11.02], [5.94, 3.78, 1.55], [7.36, 4.1, 5.94], [10.71, 10.71, 6.38], [9.55, 4.56, 4.6], [10.41, 6.43, 10.36], [7.23, 0.02, 3.94], [7.4, 6.41, 8.82], [2.1, 4.66, 9.86], [11.34, 9.11, 10.73], [5.79, 8.54, 9.58], [9.13, 0.51, 10.64], [7.17, 10.58, 8.71], [0.08, 6.12, 4.97], [10.26, 7.81, 1.13], [3.5, 5.08, 0.99], [9.1, 8.36, 7.79], [4.8, 5.34, 3.26], [10.21, 1.69, 8.67], [0.54, 0.19, 4.22], [2.61, 0.64, 2.63], [4.47, 4.45, 5.76], [1.32, 9.58, 1.44], [9.6, 10.48, 3.25], [2.57, 5.66, 4.72], [1.91, 1.89, 9.76], [1.13, 7.02, 0.2], [8.6, 1.19, 2.05], [3.58, 3.04, 2.64], [2.91, 0.42, 5.28], [8.96, 6.12, 6.64], [1.76, 2.24, 0.86], [6.05, 10.72, 11.1], [4.71, 6.26, 8.79], [0.6, 3.71, 3.87]], "Si": [[6.1, 7.76, 5.25], [8.86, 4.58, 6.1], [6.05, 0.01, 7.93], [9.68, 6.82, 2.27], [2.13, 11.42, 3.99], [8.09, 7.18, 7.53], [9.64, 1.96, 10.23], [8.66, 9.14, 3.51], [1.5, 6.89, 4.73], [5.96, 6.92, 9.55], [8.76, 0.45, 3.43], [2.02, 3.35, 8.96], [10.93, 0.47, 5.41], [4.21, 5.62, 4.74], [3.15, 1.79, 1.66], [6.94, 10.51, 5.17], [10.88, 2.63, 7.53], [2.31, 8.78, 2.49], [11.06, 4.86, 4.0], [1.0, 1.56, 11.09], [1.25, 9.82, 11.32], [11.16, 7.49, 11.25], [6.83, 9.73, 10.11], [4.48, 4.29, 1.95]], "Sr": [[9.62, 10.47, 8.74], [2.41, 2.84, 5.33], [2.78, 5.84, 7.59], [6.04, 7.58, 1.78], [7.26, 4.54, 3.46], [1.1, 4.69, 0.76], [9.4, 10.29, 0.75], [6.79, 1.57, 0.33], [5.69, 3.66, 7.71], [3.44, 9.7, 6.19], [8.36, 5.43, 10.96], [3.39, 7.05, 11.09], [10.56, 8.33, 5.95], [3.93, 11.45, 10.14]]}}, "density": {"method": "The volume that VASP's r²SCAN+rVV10 gave after the learned potential's quench.", "known_error": "It was 4% from the measured density (root mean square) in 45 oxide glasses and dense films.", "g_per_cm3": 3.17}, "thermal_conductivity": {"method": "Calculated by the harmonic theory of Allen and Feldman, in r²SCAN+rVV10 without spin, by our plane-wave PAW DFT code. That relaxed the cell's atoms again at its volume, to 0.003 eV/Å, and found its force constants by perturbation theory, at 500 eV and Γ. They were interpolated to 4×4×4 wavevectors, with the long-ranged forces of the Born charges. A mode's diffusivity sums its couplings to the others by the heat flux, and we gave that sum's delta function a Gaussian's standard deviation of 1.3 meV, which is four spacings of the lower half of the modes. The modes have Bose–Einstein statistics, and the structure is frozen at every temperature. Anharmonicity, the long free paths of sound waves, any electrons' heat and a film's interfaces are left out.", "known_error": "It usually reads low, and it failed its check on films. For about 55 bulk oxide glasses at room temperature, it gave a median 0.8 of the measured value, and 0.65 to 1.1 for eight in ten. About a quarter of those were measured as diffusivities, which we multiplied by our own heat capacities. For 19 oxide and nitride films the median was 0.8 too, but that range was 0.5 to 1.6, and it predicted the changes between one laboratory's films no better than assuming none. In–Zn and In–Ga–Zn oxides read 0.45 to 0.75, and no oxide of Hf or Zr could be checked. Other temperatures are nearly unchecked, and the cold values can be much lower still, as Si₃N₄'s was at 100 K.", "cautions": ["Some of these results are doubtful; see the notes after them."], "at_300_k_w_per_m_k": 0.564, "along_x_y_and_z_at_300_k_w_per_m_k": [0.538, 0.581, 0.573], "by_temperature_w_per_m_k": {"100 K": 0.333, "150 K": 0.423, "200 K": 0.485, "250 K": 0.53, "300 K": 0.564, "400 K": 0.613, "500 K": 0.645, "600 K": 0.666}, "notes_on_the_results": {"cautions": ["In this cell, some interpolated modes away from Γ are imaginary, and are left out."]}}, "dielectric_response": {"method": "Perturbation theory in r²SCAN+rVV10 by our DFT code, on a shifted 2×2×2 mesh, with the ions' part from the harmonic modes at Γ. One soft mode can dominate that part in a cell.", "known_error": "These weren't themselves checked against measurements. In 356 oxide cells both constants were a median 2% above those of a method in VASP, whose static constant erred by about 25% against measured oxides. That one was 1.6 to 1.8 times too high for five of nine films with much La or Zr, and only 0.4 to 0.6 of the four highest measured constants, those of Nb₂O₅, SrTa₂O₆, LaLuO₃ and a bismuth borate.", "electronic_dielectric_constant": 2.5, "static_dielectric_constant": 8.16, "mean_born_charges_e": {"O": -1.73, "Si": 3.06, "Sr": 2.41}}, "run_times": ["r²SCAN+rVV10 relaxation, perturbation theory with a field and Allen–Feldman sums in our DFT code (100 atoms): 470 s on 16 vCPUs (AMD EPYC)."]}